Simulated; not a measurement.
{"formula": "RbKCdPb", "space_group": "Ama2", "property": "band gap", "method": {"name": "HSE06, without phonons or spin–orbit coupling, but for the values that name the coupling", "program": "dft", "known_error": "In our tests on 27 semiconductors to which it gave under 1 eV, HSE06 missed the measured gap by 0.2 eV on average."}, "notes": ["HSE06's band edges were sought on its k-mesh, at points where the ground state's bands lie at or near their edges, and where its own levels pointed to a narrower gap. So a place that symmetry doesn't fix is usually taken from those bands, and is only rough.", "The change that spin–orbit coupling makes to the gap is from HSE06 made self-consistent with it.", "Coordinates of k are in the reciprocal axes of the conventional cell."], "structure": {"cell": {"a": 6.658, "b": 8.728, "c": 11.29}, "sites": [["Rb", "4b", 0.25, 0.1485, 0], ["K", "4b", 0.25, 0.1447, 0.3443], ["Cd", "4a", 0, 0, 0.6769], ["Pb", "4b", 0.25, 0.2654, 0.6691]], "relaxed_in": "r²SCAN", "starting_structure": "a calculated one, made by putting other elements into a structure from the Materials Project or the Crystallography Open Database and relaxing it with the learned potential PET-OMat"}, "values": {"band_gap_eV": 0.35, "gap_type": "indirect", "valence_top_at": "zone-boundary point k = (0, 0, 1)", "conduction_bottom_at": "near k = (0, 0.09, 0)", "least_direct_gap_eV": 0.6, "least_direct_gap_at": "zone-boundary point k = (0, 0, 1)", "band_gap_with_spin_orbit_eV": 0.38, "least_direct_gap_with_spin_orbit_eV": 0.67}, "ground_state": {"method": "r²SCAN", "program": "dft", "energy_above_hull_meV_per_atom": 3, "band_gap_eV": 0.25, "band_gap_with_spin_orbit_eV": 0.3, "magnetic_order": "none"}, "notes_on_the_results": {"notes": ["The coupling changes the ground state's gap by at most a third, and on average narrows its direct gaps by under a third of the least one, so the bands are taken not to be inverted by it."]}, "run_times": {"this_property": ["HSE06 single point with band energies, 6 runs (8 atoms): from 14 s (3×3×3 k-mesh, bands at 9 k-points) to 55 s (54 k-points, bands at 9 k-points) on 16 vCPUs, summing to 3.2 min.", "HSE06+SOC single point with band energies, 7 runs (8 atoms, 36 k-points): from 2.1 min (bands at 4 k-points) to 6.5 min (bands at 21 k-points) on 32 vCPUs (Intel Xeon), summing to 26 min.", "Together these used 15 vCPU-hours."]}}